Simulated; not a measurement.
{"formula": "B4C", "space_group": "Cm", "property": "band gap's change with temperature", "method": {"name": "the non-adiabatic theory of Allen, Heine and Cardona, with r²SCAN's electrons and harmonic phonons from displaced atoms in a supercell, and a learned potential's thermal expansion", "program": "VASP 6.6.1, with our DFT code for the Born charges, the electronic permittivity and the expansion's effect on the gap; UPET 0.3.1 for the learned potentials; phonopy 4.13.0 to test the phonons; and our own scripts for the force constants, the longest polar waves, Fröhlich's estimate and the expansion", "known_error": "In our tests on tetrahedral group IV, III–V and II–VI semiconductors, 12 slopes near 300 K were typically 12% off measurement, mostly too gentle, and 15 zero-point shifts 40% off (most against the values in Miglio et al., arXiv:2011.12765), mostly too large in size, but other crystals may err far more: in LiH the method missed nearly all of the gap's measured fall from 0 to 300 K."}, "notes": ["Each shift, and each change of the cell, is from the static crystal, whose atoms are at rest. A band edge's shift is positive upward in energy. The edges' wave vectors are the ground state's, and a real or warm crystal may order its valleys otherwise. Excitons, spin–orbit coupling and the phonons' anharmonicity are left out.", "The thermal expansion is by the quasi-harmonic approximation to first order, in the learned potential PET-OMAD, on a structure that the potential relaxed and DFT didn't. Its strains are put on the cell that is given, and DFT gives their effect on the gap.", "Such potentials' expansions are typically 10 to 20% off measurement, and sometimes far more, and they often err on which axis expands more.", "The phonons were calculated in one supercell, of 120 atoms and with one wave vector for its electrons, and interpolated to a mesh of 16×16×16, with a correction for longer polar waves.", "The interpolation has the atoms' dipoles but not their quadrupoles, which overstates the piezoelectric coupling to sound, and can steepen the gap's fall by a few hundredths of a meV/K.", "Fröhlich's binding, αħω, is what the field of the polar phonons alone would give a carrier at its band edge, and is only for comparison. Its mass is the square of the mean of √m over directions and over the edge's bands, a polar phonon's energy from the edge.", "A band edge's k is in the reciprocal vectors of the cell that is given.", "The gap at 300 K is the ground state's gap plus the shift, so it has that gap's error.", "The remaining notes are on the crystal's structure and ground state.", "The gap in r²SCAN is typically 20 to 30% too narrow, by our tests."], "caution": "Some of these results are doubtful; see the notes after them.", "values": {"slope_at_300_K_meV_per_K": -0.21, "zero_point_shift_meV": -204, "shift_at_300_K_meV": -228, "change_from_0_to_300_K_meV": -24, "band_gap_at_300_K_in_r²SCAN_eV": 2.99, "by_vibrations_at_a_fixed_lattice": {"slope_at_300_K_meV_per_K": -0.21, "zero_point_shift_meV": -215, "shift_at_300_K_meV": -240}, "by_thermal_expansion": {"slope_at_300_K_meV_per_K": 0.01, "zero_point_shift_meV": 11, "shift_at_300_K_meV": 12}, "valence_edge_at_a_fixed_lattice": {"at": "the zone-boundary point k = (1, 0, 0)", "slope_at_300_K_meV_per_K": 0.1, "zero_point_shift_meV": 101, "shift_at_300_K_meV": 112}, "conduction_edge_at_a_fixed_lattice": {"at": "the zone-boundary point k = (0, 0, 0.5)", "slope_at_300_K_meV_per_K": -0.12, "zero_point_shift_meV": -114, "shift_at_300_K_meV": -128}, "frohlich_coupling": {"hole": 0.19, "electron": 0.24}, "frohlich_binding_meV": {"hole": 17, "electron": 21}, "frohlich_mass_m_e": {"hole": 0.61, "electron": 1.0}, "mean_electronic_permittivity": 6.8, "mean_static_permittivity": 7.8, "mean_polar_phonon_meV": 90, "mean_phonon_meV": 93, "rms_displacement_along_one_axis_pm": {"B": {"0 K": 5.0, "300 K": 5.6}, "C": {"0 K": 4.6, "300 K": 5.3}}, "volume_change_in_a_learned_potential_percent": {"0 K": 1.4, "300 K": 1.48}, "axes_change_at_300_K_in_a_learned_potential_percent": {"a": 0.42, "b": 0.54, "c": 0.5}}, "measured": ["Measured on B4C (R-3m): band gap 2.09 eV (boron carbide, exact stoichiometry not stated; later revised value).", "Measured on B4C (icosahedral, R-3m): band gap 2.0 eV.", "Measured on B4C (rhombohedral, R-3m): static permittivity 10."], "structure": {"cell": {"a": 8.753, "b": 5.594, "c": 5.045, "beta": 118.8}, "sites": [["B", "2a", 0, 0, 0], ["B", "2a", 0.1852, 0, 0.6568], ["B", "2a", 0.3834, 0, 0.6312], ["B", "2a", 0.6939, 0, 0.8083], ["B", "4b", 0.0249, 0.1625, 0.324], ["B", "4b", 0.1327, 0.2568, 0.1185], ["B", "4b", 0.2509, 0.2543, 0.5141], ["B", "4b", 0.3566, 0.161, 0.304], ["C", "2a", 0.1965, 0, 0.9944], ["C", "2a", 0.5729, 0, 0.9232], ["C", "2a", 0.8177, 0, 0.701]], "relaxed_in": "r²SCAN", "starting_structure": "a calculated one from the Alexandria database"}, "ground_state": {"method": "r²SCAN", "program": "our DFT code", "energy_above_hull_meV_per_atom": 0, "band_gap_eV": 3.22, "magnetic_order": "none"}, "notes_on_the_results": {"notes": ["A second learned potential, PET-MAD, gives its own expansion, likewise of a structure that it relaxed, which moves the gap by +15 meV at 0 K and +16 meV at 300 K, with a slope of +0.009 meV/K.", "Halving that mesh moves the shifts at 0 and 300 K by 2 and 2 meV, and the slope by 0.00 meV/K.", "Another valley lies close to the conduction edge, and may shift differently.", "In VASP's runs for the vibrations, the gap between the wave vectors of the ground state's edges is 3.24 eV before any shift."]}, "run_times": {"this_property": ["Our DFT code, r²SCAN single point (15 atoms, 80 k-points): 6 s on 4 vCPUs (AMD EPYC).", "Our DFT code, r²SCAN single point, 7 runs (15 atoms, 392 k-points): 3 to 11 s each on 16 vCPUs, summing to 38 s.", "Our DFT code, r²SCAN DFPT permittivity and Born charges with their ground state (15 atoms, 80 k-points, 96-point k-mesh for the field's response in a reduced basis): 20 s on 16 vCPUs (AMD EPYC).", "The learned potential PET-OMAD, relaxation, and quasi-harmonic phonons in supercells (15-atom unit cell): 6.0 min on 4 vCPUs (AMD EPYC).", "Our DFT code, r²SCAN single point with band energies, 10 runs (15 atoms, 80 k-points): from 4 s (bands at 8 k-points) to 9 s (bands at 12 k-points) on 4 vCPUs (AMD EPYC), summing to 76 s.", "The learned potential PET-MAD, relaxation, and quasi-harmonic phonons in supercells (15-atom unit cell): 4.7 min on 4 vCPUs (Intel Xeon)."]}}